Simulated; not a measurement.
{"series": "Ir(C2H4)2* → Ir(C2H4)* + C2H4*, on the clean faces of conductors", "what_changes": "the face", "about": "These values are gathered from the members' own records, and the series may have further members that aren't given here. A pair of members is compared in the methods that have both. The methods disagree on it if two put it in opposite orders, each by more than any stated margin, and it's otherwise too close to tell if one is within that margin. Signs are counted likewise. A percentage is null where the mean size is within the margin. Agreement between methods doesn't show that they're right.", "quantities": [{"quantity": "the reaction's energy, in eV", "methods_and_checks": ["Plane-wave PAW DFT. rev-vdW-DF2 made the structures and vibrations, from starts that learned potentials proposed, and r²SCAN+rVV10, optB88-vdW and RPBE are single points on those structures. optB88-vdW is close kin to rev-vdW-DF2, so their agreement shows little, and RPBE has no dispersion, so it binds large fragments too weakly. A star marks what is adsorbed. Each fragment is alone in its cell on a clean face, where a film that grows is crowded and rough. Energies are electronic, with no zero-point energy unless they say so. Against 9 binding energies of H, O and small molecules on Ru, Rh and Ir, derived from measurements, the mean absolute error was 0.33 eV (29% of the mean size) in rev-vdW-DF2, 0.49 (43%) in r²SCAN+rVV10, 0.33 (29%) in optB88-vdW and 0.29 (25%) in RPBE. In rev-vdW-DF2, all of them were too strong. RPBE's error is mostly that of NH₃ and two alkanes, which it binds too weakly or not at all. In rev-vdW-DF2, 7 differences between them of over 0.2 eV (0.61 on average) were 25% off, and 100% had the right sign. So rev-vdW-DF2 missed our pass mark (0.2 eV and 25%, with differences under 50% off and 85% right in sign). Trends between faces are barely tested. No measured case had a halogen, a precursor or a large ligand, or was on Mo or a compound. In all 26 whole reactions that were checked against tabulated enthalpies (of metal halides, carbonyls and RuO₄), all four methods put the way from the gaseous precursor to the film too far uphill, by a mean 1.6 to 1.9 eV a molecule (47% to 57% of the mean size). Their spread doesn't show this error, and how it's shared among the steps is unknown."], "members": [{"member": "Ir(100)", "note": "Ir(C2H4)2* is 0.21 eV higher in rev-vdW-DF2 in the lowest pose found with no bond past the usual limit.", "rev-vdW-DF2": -0.24, "r²SCAN+rVV10": -0.2, "optB88-vdW": -0.28, "RPBE": -0.37}, {"member": "Ir(111)", "rev-vdW-DF2": -0.24, "r²SCAN+rVV10": -0.21, "optB88-vdW": -0.24, "RPBE": -0.31}, {"member": "Ir(211)", "rev-vdW-DF2": -0.76, "r²SCAN+rVV10": -0.77, "optB88-vdW": -0.78, "RPBE": -0.96}, {"member": "IrAl(110)", "rev-vdW-DF2": -0.13, "r²SCAN+rVV10": -0.16, "optB88-vdW": -0.05, "RPBE": -0.27}, {"member": "IrSi(011)", "rev-vdW-DF2": 0.09, "r²SCAN+rVV10": 0.13, "optB88-vdW": 0.09, "RPBE": 0.32}], "agreement": {"margin": 0.05, "all methods but RPBE": {"on_each_member's_sign": {"agree": 4, "disagree": 0, "too_close_to_tell": 1}, "on_each_pair's_order": {"agree": 7, "disagree": 0, "too_close_to_tell": 3}}, "all methods": {"on_each_member's_sign": {"agree": 4, "disagree": 0, "too_close_to_tell": 1}, "on_each_pair's_order": {"agree": 7, "disagree": 0, "too_close_to_tell": 3}}, "r²SCAN+rVV10 against rev-vdW-DF2": {"on_each_member's_sign": {"agree": 5, "disagree": 0}, "on_each_pair's_order": {"agree": 7, "disagree": 0, "too_close_to_tell": 3}, "mean_difference": 0.014, "mean_absolute_difference_as_percent_of_the_mean_size": 10.3, "mean_absolute_difference_in_changes_between_members_as_percent_of_their_mean_size": 10.5}, "optB88-vdW against rev-vdW-DF2": {"on_each_member's_sign": {"agree": 4, "disagree": 0, "too_close_to_tell": 1}, "on_each_pair's_order": {"agree": 9, "disagree": 0, "too_close_to_tell": 1}, "mean_difference": 0.004, "mean_absolute_difference_as_percent_of_the_mean_size": 9.6, "mean_absolute_difference_in_changes_between_members_as_percent_of_their_mean_size": 14.4}, "RPBE against rev-vdW-DF2": {"on_each_member's_sign": {"agree": 5, "disagree": 0}, "on_each_pair's_order": {"agree": 8, "disagree": 0, "too_close_to_tell": 2}, "mean_difference": -0.062, "mean_absolute_difference_as_percent_of_the_mean_size": 52.7, "mean_absolute_difference_in_changes_between_members_as_percent_of_their_mean_size": 51.4}}}, {"quantity": "the barrier, as the rise from the reactants to the highest of them, the top and the products, in eV", "methods_and_checks": ["Plane-wave PAW DFT. rev-vdW-DF2 made the structures and vibrations, from starts that learned potentials proposed, and r²SCAN+rVV10, optB88-vdW and RPBE are single points on those structures. optB88-vdW is close kin to rev-vdW-DF2, so their agreement shows little, and RPBE has no dispersion, so it binds large fragments too weakly. A star marks what is adsorbed. Each fragment is alone in its cell on a clean face, where a film that grows is crowded and rough. Energies are electronic, with no zero-point energy unless they say so. Against 15 barriers of small molecules on Ru, Rh, Ir and NiAl, derived from measurements (three are those of functionals that match molecular beams, one of them RPBE), the mean absolute error was 0.41 eV (46% of the mean size) in rev-vdW-DF2, 0.50 (55%) in r²SCAN+rVV10, 0.35 (39%) in optB88-vdW and 0.16 (18%) in RPBE. On average rev-vdW-DF2 put the 7 from the gas 0.56 eV (77%) too low, the 5 splittings on the surface 0.29 eV (31%) too low and the 3 recombinations 0.28 eV (22%) too high. In rev-vdW-DF2, 29 differences between them of over 0.2 eV (0.87 on average) were 58% off, and 86% had the right sign. So rev-vdW-DF2 missed our pass mark (0.2 eV and 25%, with differences under 50% off and 85% right in sign). RPBE met it. Trends between faces are barely tested. No measured case had a halogen, a precursor or a large ligand, or was on Mo or a silicide. In all 26 whole reactions that were checked against tabulated enthalpies (of metal halides, carbonyls and RuO₄), all four methods put the way from the gaseous precursor to the film too far uphill, by a mean 1.6 to 1.9 eV a molecule (47% to 57% of the mean size). Their spread doesn't show this error, and how it's shared among the steps is unknown."], "members": [{"member": "Ir(100)", "note": "The Ir–C distance is already 2.58 Å in the minimum before this saddle, as such a bond is stretched in the reactant too. Ir(C2H4)2* is 0.21 eV higher in rev-vdW-DF2 in the lowest pose found with no bond past the usual limit.", "rev-vdW-DF2": 0.19, "r²SCAN+rVV10": 0.2, "optB88-vdW": 0.18, "RPBE": 0.2}, {"member": "Ir(111)", "rev-vdW-DF2": 0.26, "r²SCAN+rVV10": 0.28, "optB88-vdW": 0.27, "RPBE": 0.32}, {"member": "Ir(211)", "rev-vdW-DF2": 0.13, "r²SCAN+rVV10": 0.11, "optB88-vdW": 0.15, "RPBE": 0.13}, {"member": "IrAl(110)", "rev-vdW-DF2": 0.72, "r²SCAN+rVV10": 0.76, "optB88-vdW": 0.75, "RPBE": 0.85}, {"member": "IrSi(011)", "note": "On the lowest proposed path DFT couldn't converge this step's saddle, so the barrier is only an estimate, which may be too high or too low.", "r²SCAN+rVV10": 1.45, "optB88-vdW": 1.11, "RPBE": 0.98}]}]}